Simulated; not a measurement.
{"formula": "Ca2ZrO4", "space_group": "Pbam", "property": "electric field gradients and quadrupole couplings", "method": {"name": "r²SCAN", "program": "dft", "known_error": "In our tests on 74 crystals, 83 quadrupole couplings of various elements lay typically 10% from the measured ones, and within 25% four times in five, though small ones can be far off."}, "notes": ["The gradients are for atoms at rest. Vzz is the tensor's principal value of largest size. A coupling is the size of eQVzz/h, for the isotope's tabulated quadrupole moment Q (Stone, IAEA, INDC(NDS)-0833, 2021). A site's number counts its element's sites in the structure's order.", "The remaining notes are on the crystal's structure and ground state.", "The gap in r²SCAN is typically 20 to 30% too narrow, by our tests."], "caution": "The crystal's structure or ground state is in some doubt; see the notes after the results.", "values": {"sites": {"Ca": {"Vzz_1e21_V_per_m2": -2.7, "asymmetry": 0.74, "isotope": "43Ca", "quadrupole_coupling_size_MHz": 2.66, "highest_NQR_line_MHz": 0.537}, "Zr": {"Vzz_1e21_V_per_m2": 10.8, "asymmetry": 0.78, "isotope": "91Zr", "quadrupole_coupling_size_MHz": 46.1, "highest_NQR_line_MHz": 12.6}, "O1": {"Vzz_1e21_V_per_m2": -0.81, "asymmetry": 0.13, "Vzz_axis": "at 61° to its shortest bond (to Zr)", "isotope": "17O", "quadrupole_coupling_size_MHz": 0.499, "highest_NQR_line_MHz": 0.149}, "O2": {"Vzz_1e21_V_per_m2": -1.62, "asymmetry": 0.49, "Vzz_axis": "towards a neighbouring Zr", "isotope": "17O", "quadrupole_coupling_size_MHz": 1.0, "highest_NQR_line_MHz": 0.288}}}, "structure": {"cell": {"a": 5.716, "b": 9.854, "c": 3.289}, "sites": [["Ca", "4g", 0.0667, 0.3197, 0], ["Zr", "2b", 0, 0, 0.5], ["O", "4g", 0.2293, 0.0439, 0], ["O", "4h", 0.1389, 0.8055, 0.5]], "relaxed_in": "r²SCAN", "starting_structure": "a calculated one from the Open Quantum Materials Database"}, "ground_state": {"method": "r²SCAN", "program": "dft", "energy_above_hull_meV_per_atom": 0, "magnetic_order": "none"}, "notes_on_the_results": {"notes": ["By Löwdin's projections, O1's p orbital along the axis of Vzz holds 1.68 electrons, and the two across it 1.67 each on average; O2's p orbital along the axis of Vzz holds 1.69 electrons, and the two across it 1.67 each on average. These counts move charge from anions to cations, so they compare only between sites with like neighbours, and to about 0.03 electron. In our tests an imbalance of under 0.2 electron followed the gradient poorly.", "The remaining notes are on the crystal's structure and ground state.", "Learned potentials relaxed some other structures of this formula and put them higher, and DFT didn't calculate them, so one may still be lower."]}, "run_times": {"this_property": ["r²SCAN single point with electric field gradients (14 atoms, 210 k-points): 11 s on 4 vCPUs (AMD EPYC).", "r²SCAN single point (14 atoms, 210 k-points): 18 s on 4 vCPUs (AMD EPYC).", "Together these used 1.9 vCPU-minutes."]}}